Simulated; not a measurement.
{"formula": "BiMgF6", "space_group": "R-3", "property": "electronic permittivity and Born charges", "method": {"name": "HSE06 perturbation theory, with the ions held, on the structure from r²SCAN, in its magnetic order", "program": "dft", "known_error": "In our tests of HSE06 on 15 magnetic insulators, beside four in which it gave no value or didn't finish, the electronic permittivity was typically 6% from the measured one, and no crystal's mean error was much over 10%, except in two compounds of Eu, whose values were 20 and 51% too high."}, "notes": ["The indices and the reflectance, at normal incidence, hold well below the gap and above the vibrations, and the polarisability is by Clausius and Mossotti's relation. A single permittivity is a mean over directions, and the single index and the reflectance follow from the mean electronic permittivity. The principal indices are listed lowest first, and the birefringence is their spread.", "Tensors have x along a and y in the plane of a and b, and a Born tensor is that of the atom at its site's listed position, with a row for each direction of the field.", "The structure's stability wasn't tested in HSE06.", "The values leave out spin–orbit coupling.", "The remaining notes are on the crystal's structure and ground state.", "r²SCAN can choose the wrong magnetic order, or give one to a crystal that really has none."], "caution": "Some of these results are doubtful; see the notes after them.", "structure": {"cell": {"a": 5.236, "c": 14.4}, "sites": [["Bi", "3a", 0, 0, 0], ["Mg", "3b", 0, 0, 0.5], ["F", "18f", 0.0157, 0.3696, 0.247]], "relaxed_in": "r²SCAN", "starting_structure": "a calculated one from the Materials Project"}, "values": {"electronic_permittivity": 2.47, "refractive_index": 1.57, "principal_refractive_indices": [1.571, 1.571, 1.578], "birefringence": 0.007, "reflectance_below_the_gap": 0.05, "electronic_polarisability_Å3_per_formula_unit": 8.97, "electronic_permittivity_tensor": [[2.47, 0, 0], [0, 2.47, 0], [0, 0, 2.49]], "born_charges_e": [{"site": "Bi", "mean": 4.02, "tensor": [[4.05, -0.15, 0], [0.15, 4.05, 0], [0, 0, 3.95]]}, {"site": "Mg", "mean": 2.46, "tensor": [[2.34, 0.57, 0], [-0.57, 2.34, 0], [0, 0, 2.7]]}, {"site": "F", "mean": -1.08, "tensor": [[-1.35, -0.29, 0.57], [-0.15, -0.78, 0.21], [0.53, 0.23, -1.11]]}]}, "ground_state": {"method": "r²SCAN", "program": "dft", "energy_above_hull_meV_per_atom": 69, "magnetic_order": "ferromagnetic", "kind_of_order_is_decided_in_this_method": false}, "notes_on_the_results": {"notes": ["Where the gap without exact exchange is narrow or closed, as it is here, HSE06's electronic permittivity can be far off. In our test on PbS, as HSE06 relaxed it, it was 24% too low.", "The remaining notes are on the crystal's structure and ground state.", "Learned potentials relaxed some other structures of this formula and put them higher, and DFT didn't calculate them, so one may still be lower.", "The magnetic order is undecided, since a rougher run with opposed spins, which are slight within the atomic spheres, ended near or below parallel spins and wasn't followed up.", "In r²SCAN, a gap as narrow as this crystal's is often half the real one, or less.", "By the formula's charges, its Bi has a partly filled s shell, so in the real crystal those ions may split into two valences, and have no moments. In our tests the lowest forms of BaBiO₃, SrBiO₃ and BiO₂ had two Bi sites and no moments."]}, "run_times": {"this_property": ["HSE06 single point (8 atoms, 50 k-points, spin-polarised): 25 s on 16 vCPUs (Intel Xeon).", "HSE06 DFPT permittivity and Born charges with their ground state (8 atoms, 50 k-points, further k-points of its own for the field's response, spin-polarised): 2.5 min on 16 vCPUs (Intel Xeon).", "Together these used 46 vCPU-minutes."]}}